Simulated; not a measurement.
{"formula": "Cs2PbThS4", "space_group": "P2/m", "property": "spin–orbit splittings at the band edges", "method": {"name": "r²SCAN with spin–orbit coupling", "program": "dft", "known_error": "In our tests on 11 semiconductors with no atom heavier than tellurium, r²SCAN's split-off energies were typically 5% under the measured ones (in Carrier and Wei, arXiv:cond-mat/0403409), while its gaps are usually too narrow, and its spin splittings have had only one test against measurement (Sakano et al., arXiv:1205.3005)."}, "notes": ["The bands, and so the gap, were made self-consistent with spin–orbit coupling, with no atom moved.", "The crystal has an inversion, which with time reversal keeps every level twofold, so no band's spins are split.", "Coordinates of k are in the reciprocal axes of the conventional cell."], "caution": "The crystal's structure or ground state is in some doubt; see the notes after the results.", "structure": {"cell": {"a": 7.428, "b": 4.267, "c": 8.355, "beta": 106.88}, "sites": [["Cs", "1a", 0, 0, 0], ["Cs", "1e", 0.5, 0.5, 0], ["Pb", "1f", 0, 0.5, 0.5], ["Th", "1g", 0.5, 0, 0.5], ["S", "2m", 0.253, 0, 0.6912], ["S", "2n", 0.287, 0.5, 0.312]], "relaxed_in": "r²SCAN+rVV10", "starting_structure": "a calculated one from the Alexandria database"}, "values": {"r²SCAN_gap_without_the_coupling_eV": 2.05, "r²SCAN_gap_with_the_coupling_eV": 2.02, "valence_top_at": "zone-boundary point k = (0.5, 0, 0)", "conduction_bottom_at": "Γ", "valence_spin_splitting_meV": 0, "valence_spin_splitting_coefficient_α_eV_Å": 0, "conduction_spin_splitting_meV": 0, "conduction_spin_splitting_coefficient_α_eV_Å": 0}, "ground_state": {"method": "r²SCAN+rVV10", "program": "dft", "energy_above_hull_meV_per_atom": 0, "magnetic_order": "none"}, "notes_on_the_results": {"notes": ["Without the coupling, neither edge is a threefold level that lies clear of the other bands, so no split-off energy is given.", "The remaining notes are on the crystal's structure and ground state.", "Spin–orbit coupling narrows the gap in r²SCAN+rVV10 little, if at all. In our tests on such compounds of Pb, Bi or Po, that gap was typically 20 to 30% narrower than HSE06's, which may itself be too wide."]}, "run_times": {"this_property": ["r²SCAN single point, 2 runs (8 atoms): 7 s (36 k-points) and 19 s (160 k-points) on 4 vCPUs (Intel Xeon).", "r²SCAN single point with band energies, 2 runs (8 atoms, 36 k-points): 15 s (bands at 35 k-points) and 18 s (bands at 100 k-points) on 4 vCPUs (Intel Xeon).", "r²SCAN+SOC single point with band energies (8 atoms, 36 k-points, with a search for the band edges over many further k-points): 10 s on 16 vCPUs (Intel Xeon).", "Together these used 6.6 vCPU-minutes."]}}